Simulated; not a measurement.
{"formula": "TlPu(AsO4)2", "space_group": "C2/m", "property": "Bader charges", "method": {"name": "r²SCAN+U (U = 1 eV on Pu), with Bader's analysis of the density", "program": "our DFT code", "known_error": "In our tests on over 100 crystals, our DFT code's and VASP's mean charges of an element differed by 0.01 e in the median, and by about 0.3 e at most, in perchlorates, where our DFT code's match a calculation with all the electrons."}, "notes": ["A Bader charge is not an oxidation state: in a salt it's usually smaller, and in an alloy it also counts how the atoms share the space.", "Our own script averages the atoms' charges, and gives any maximum of the density on a bond between two like atoms of a non-metal or metalloid to those atoms.", "The values leave out spin–orbit coupling.", "The remaining notes are on the crystal's structure and ground state.", "r²SCAN+U can choose the wrong magnetic order, or give one to a crystal that really has none."], "caution": "The crystal's structure or ground state is in some doubt; see the notes after the results.", "structure": {"cell": {"a": 8.748, "b": 5.729, "c": 8.422, "beta": 93.81}, "sites": [["Tl", "2a", 0, 0, 0], ["Pu", "2c", 0, 0, 0.5], ["As", "4i", 0.3695, 0, 0.7148], ["O", "4i", 0.2383, 0, 0.5529], ["O", "4i", 0.3028, 0, 0.8907], ["O", "8j", 0.0191, 0.2606, 0.3179]], "relaxed_in": "r²SCAN+U (U = 1 eV on Pu)", "starting_structure": "a calculated one from the Alexandria database"}, "values": {"mean_charges_e": {"Tl": 0.89, "Pu": 2.77, "As": 2.81, "O": -1.16}, "mean_basin_volumes_Å3": {"Tl": 31.4, "Pu": 14.9, "As": 8.4, "O": 17.3}}, "ground_state": {"method": "r²SCAN+U", "program": "our DFT code", "energy_above_hull_meV_per_atom": 99, "magnetic_order": "ferromagnetic", "kind_of_order_is_decided_in_this_method": false}, "notes_on_the_results": {"notes": ["The basins leave out 4% of the cell, where the density is under 0.001 electrons per bohr³.", "The remaining notes are on the crystal's structure and ground state.", "The ground state's moments on plutonium are the spins alone, without the orbital moments that spin–orbit coupling brings. The real moments on plutonium, and their order, may be quite different, or they may vanish.", "The magnetic order is undecided, since the lowest states are too close to rank with confidence.", "The gap depends on the order: in r²SCAN+U and on the same k-points, another state, with opposed spins and no net moment, has a gap that is 0.05 eV wider."]}, "run_times": {"this_property": ["Our DFT code, r²SCAN+U single point with Bader charges (12 atoms, 196 k-points, spin-polarised): 54 s on 16 vCPUs (Intel Xeon)."]}}